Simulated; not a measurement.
{"formula": "Li3(N2H4)(BH4)3", "space_group": "P2_1", "property": "band gap under pressure", "method": {"name": "r²SCAN, from cells of slightly less and more volume with the shape and atoms relaxed, at 0 K", "program": "dft", "known_error": "In our tests of r²SCAN on nine mostly stiff crystals without moments, the gap's dE/d ln V was on average 1.0 eV from the measured one and its dE/dP 7 meV per GPa, though a soft crystal's error per GPa can be many times that."}, "notes": ["The remaining notes are on the crystal's structure and ground state.", "The gap in r²SCAN is typically 20 to 30% too narrow, by our tests."], "caution": "Some of these results are doubtful; see the notes after them.", "values": {"gap_slope_with_pressure_meV_per_GPa": null, "gap_slope_with_log_volume_eV": null, "least_direct_gap_slope_with_log_volume_eV": null, "hydrostatic_bulk_modulus_GPa": null}, "structure": {"cell": {"a": 7.466, "b": 6.889, "c": 7.644, "beta": 92.42}, "sites": [["Li", "2a", 0.0859, 0, 0.3126], ["Li", "2a", 0.2965, 0.4988, 0.2072], ["Li", "2a", 0.3015, 0.2614, 0.7359], ["B", "2a", 0.1191, 0.3188, 0.4322], ["B", "2a", 0.1425, 0.471, 0.9206], ["B", "2a", 0.3855, 0.8592, 0.2595], ["N", "2a", 0.3001, 0.9724, 0.8049], ["N", "2a", 0.4538, 0.8698, 0.7402], ["H", "2a", 0.0085, 0.9045, 0.0859], ["H", "2a", 0.0299, 0.829, 0.5098], ["H", "2a", 0.1004, 0.2897, 0.2745], ["H", "2a", 0.148, 0.6114, 0.0161], ["H", "2a", 0.1881, 0.5246, 0.7761], ["H", "2a", 0.1863, 0.8953, 0.7751], ["H", "2a", 0.2044, 0.4662, 0.4595], ["H", "2a", 0.1994, 0.1799, 0.4984], ["H", "2a", 0.2434, 0.343, 0.9755], ["H", "2a", 0.2704, 0.7711, 0.3363], ["H", "2a", 0.3241, 1.0073, 0.1942], ["H", "2a", 0.3149, 0.9682, 0.9379], ["H", "2a", 0.4424, 0.7576, 0.1434], ["H", "2a", 0.4392, 0.8718, 0.6072], ["H", "2a", 0.4469, 0.7268, 0.7739], ["H", "2a", 0.5052, 0.9047, 0.365]], "relaxed_in": "r²SCAN", "starting_structure": "a measured one from the Crystallography Open Database"}, "ground_state": {"method": "r²SCAN", "program": "dft", "energy_above_hull_meV_per_atom": 94, "band_gap_eV": 6.51, "magnetic_order": "none"}, "notes_on_the_results": {"notes": ["Under pressure the cell has a strain that costs next to nothing, so no slope is given.", "Its elastic constants didn't settle whether the structure is mechanically stable, and these results are for it with its symmetry kept.", "The remaining notes are on the crystal's structure and ground state.", "Its volume ends 6% smaller than in the measured structure from which it began, which is beyond the usual error."]}, "run_times": {"this_property": ["r²SCAN relaxation in a fixed cell, 5 runs (48 atoms, 96 k-points): from 31 s (6 steps) to 87 s (13 steps) on 16 vCPUs (AMD EPYC), summing to 4.1 min."]}}